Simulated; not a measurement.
{"reaction": "[InMe2(OiPr)]2 → 2 InMe2(OiPr)", "what": "Splitting the dimer of isopropoxodimethylindium, in the gas", "ligands": {"Me": "methyl", "OiPr": "isopropoxo"}, "about": "Each species is calculated as one uncharged molecule in vacuum, in its lowest form found, whatever its form in a real solid, liquid or vapour. Molecules are chosen to fill series, and some have never been made.", "series": ["Splitting the dimer of MMe2(OiPr), in the gas", "Splitting the dimer of In(OiPr)Z2, in the gas", "Splitting the dimer of InMe2Z, in the gas"], "method": {"program": "The DFT code, in Gaussian basis sets, with all electrons and scalar relativity (X2C).", "structures": "Shapes, conformers and spins were searched with the learned potential OrbMol-v2. The lowest few of each spin were then relaxed in PBE0-D3(BJ), which also gave the harmonic vibrations. That used x2c-TZVPPall on C and H, and the energies' basis on other atoms.", "energies": "Single points on those structures, each with a search for lower electronic states, in x2c-TZVPPall (quadruple zeta from K on) with added diffuse functions, and with no counterpoise correction. Open shells are unrestricted, and so is a singlet where that lowers it. Each species has the spin that is lowest in ωB97M-V, which is the main method. ωB97M(2) is a double hybrid.", "CCSD(T)": "On restricted Hartree–Fock orbitals, in x2c-TZVPPall, plus MP2's change on going to x2c-QZVPPall with added diffuse functions. Hf to Hg instead have cc-pwCVTZ-PP and cc-pwCVQZ-PP, with core potentials. The valence is correlated, with any shells just under it, and the rest is frozen. It isn't extrapolated to a complete basis.", "thermal_terms": "An ideal gas at 1 bar, of rigid rotors with PBE0-D3(BJ)'s unscaled harmonic vibrations. The entropy of modes under about 100 cm⁻¹ is damped by Grimme's formula. Only one conformer counts, so entropies and free energies of floppy molecules are rough. All the methods share these terms, and the spin–orbit shift.", "charges_and_bond_orders": "Intrinsic charges and spin populations come from the DFT code's own form of intrinsic atomic orbitals, and bond orders are Wiberg–Mayer indices in similar orbitals.", "spin_orbit_coupling": "Its shift is that of self-consistent two-component PBE0, in a triple-zeta basis with spin–orbit core potentials on heavy atoms. A light degenerate radical has its first-order lowering instead, and a free F, Cl or Br atom has its hydride's shift plus that lowering (an atom's from the DFT code's built-in PBE atom)."}, "check_against_measurements": "This reaction counts as unchecked, as the check had too few cases like it. On 20 measured enthalpies of splitting dimers (halides of Li, Na, K, Al, Ga, In, Sn and Fe, and Al2Me6), ωB97M-V is off by a mean of 5 kJ/mol (3.1%), and passes the marks that were set beforehand.", "check_of_the_search": "Of 139 random reactions that were searched again, with 2.5 times the effort and other random starts, 0 of 263 species and 2 of 32 saddles came out over 4 kJ/mol lower. The largest fall in a barrier was 41 kJ/mol (13%). The reaction enthalpies moved by a mean of 0.1 kJ/mol (0.04%). That leaves out 1 whose repeat hadn't ended.", "products_less_reactants": {"enthalpy_at_298_K_kJ_per_mol": {"ωB97M-V": 217.4, "PBE0-D3(BJ)": 203.9, "r²SCAN-D4": 210.9, "ωB97M(2)": 215.9, "CCSD(T)": 218.9}, "agreement": "The 5 values agree on its sign. They span 15 kJ/mol, or 7% of ωB97M-V's.", "its_parts_kJ_per_mol": {"ωB97M-V electronic energy": 223.9, "spin–orbit shift": -0.3, "PBE0-D3(BJ) zero-point energy": -6.0, "heating to 298 K": -0.2}, "PBE0-D3(BJ)_entropy_at_298_K_J_per_mol_K": 228, "ωB97M-V_Gibbs_energy_at_1_bar_kJ_per_mol": {"298 K": 149, "500 K": 102, "700 K": 56}, "D3(BJ)_dispersion's_part_of_PBE0's_value_kJ_per_mol": 34.7}, "ceilings_on_the_rate": {"method": "A rough ceiling, as no path was searched: the equilibrium constant, times the rate at which the two products would rejoin if every collision of hard spheres 5 Å across did so, and at most kT/h. A barrier to rejoining, a change of spin or the need to line up makes the real rate lower, perhaps by powers of ten. It's the forward rate alone, in the high-pressure limit, so a small molecule at a reactor's pressure can be far slower, and a surface far faster. The rates aren't checked against measurements, and an error of 10 kJ/mol changes one 8-fold at 300 °C. The methods share their entropies, whose error can be tenfold too, and isn't in the spread.", "200 °C": {"log10_of_the_rate_per_s": {"ωB97M-V": -2.7, "PBE0-D3(BJ)": -1.2, "r²SCAN-D4": -2.0, "ωB97M(2)": -2.5, "CCSD(T)": -2.8}, "spread_across_methods_in_powers_of_ten": 1.7, "in_ωB97M-V": {"set_by": "the products' parting", "ΔH_kJ_per_mol": 215, "log10_of_the_prefactor_of_exp(−ΔH/RT)_per_s": 21.0}}, "300 °C": {"log10_of_the_rate_per_s": {"ωB97M-V": 1.5, "PBE0-D3(BJ)": 2.7, "r²SCAN-D4": 2.1, "ωB97M(2)": 1.6, "CCSD(T)": 1.4}, "spread_across_methods_in_powers_of_ten": 1.4, "in_ωB97M-V": {"set_by": "the products' parting", "ΔH_kJ_per_mol": 213, "log10_of_the_prefactor_of_exp(−ΔH/RT)_per_s": 20.9}}, "400 °C": {"log10_of_the_rate_per_s": {"ωB97M-V": 4.4, "PBE0-D3(BJ)": 5.5, "r²SCAN-D4": 4.9, "ωB97M(2)": 4.5, "CCSD(T)": 4.3}, "spread_across_methods_in_powers_of_ten": 1.2, "in_ωB97M-V": {"set_by": "the products' parting", "ΔH_kJ_per_mol": 212, "log10_of_the_prefactor_of_exp(−ΔH/RT)_per_s": 20.8}}}, "species": [{"species": "[InMe2(OiPr)]2", "name": "isopropoxodimethylindium dimer", "formula": "C10H26In2O2", "spin": "singlet", "starts_relaxed": {"by the learned potential": 64, "by DFT, until clearly higher": 3}, "in_PBE0-D3(BJ)": {"bonds_to_the_centre": [{"ligand": "Me", "count": 4, "distances_Å": {"In–C": 2.147}, "bond_order": 0.84, "relaxed_force_constant_N_per_m": 195, "ligand's_intrinsic_charge_e": -0.32}, {"ligand": "OiPr", "count": 2, "binds": "bridging", "distances_Å": {"In–O": [2.174, 2.174]}, "sum_of_those_bonds'_orders": 0.86, "ligand's_intrinsic_charge_e": -0.42}], "angles_degrees": {"C–In–C": [139], "C–In–O": [105, 106, 107], "O–In–O": [79]}, "distance_between_the_centres_Å": 3.359, "bond_order_between_the_centres": 0.03, "centre's_charge_e": {"intrinsic": 1.05, "Bader": 1.47}, "dipole_moment_D": 0.01, "highest_filled_level_eV": -6.76, "orbital_gap_eV": 6.32, "zero_point_energy_kJ_per_mol": 888.9, "entropy_at_298_K_J_per_mol_K": 699, "strongest_harmonic_infrared_bands_[cm⁻¹,km/mol]": [[569, 158], [724, 248], [998, 176], [1158, 231], [3114, 135]], "atoms_Å": "In 0.000 0.000 0.000; C 0.619 2.008 -0.444; H 0.833 2.076 -1.511; H 1.519 2.274 0.110; H -0.163 2.727 -0.196; C -0.375 -1.225 1.723; H -1.397 -1.073 2.071; H -0.257 -2.274 1.448; H 0.308 -0.998 2.542; C 2.939 -1.725 -0.068; C 1.941 -2.275 -1.070; C 2.645 -2.803 -2.306; O 1.024 -1.267 -1.439; H 3.479 -0.880 -0.502; H 3.664 -2.488 0.220; H 2.439 -1.389 0.843; H 1.400 -3.109 -0.596; H 1.931 -3.226 -3.017; H 3.355 -3.591 -2.046; H 3.187 -1.995 -2.803; In -0.573 -1.664 -2.861; C -1.192 -3.676 -2.440; H -1.387 -3.763 -1.371; H -2.104 -3.927 -2.982; H -0.421 -4.396 -2.716; C -0.194 -0.423 -4.571; H 0.833 -0.561 -4.910; H -0.325 0.623 -4.289; H -0.865 -0.650 -5.399; C -3.522 0.043 -2.780; C -2.522 0.597 -1.784; C -3.223 1.126 -0.546; O -1.600 -0.408 -1.416; H -4.058 -0.803 -2.343; H -4.250 0.804 -3.068; H -3.023 -0.294 -3.693; H -1.985 1.432 -2.261; H -2.507 1.552 0.161; H -3.935 1.912 -0.805; H -3.760 0.318 -0.046"}}, {"species": "InMe2(OiPr)", "name": "isopropoxodimethylindium", "formula": "C5H13InO", "spin": "singlet", "starts_relaxed": {"by the learned potential": 32, "by DFT, until clearly higher": 2}, "in_PBE0-D3(BJ)": {"bonds_to_the_centre": [{"ligand": "Me", "count": 2, "distances_Å": {"In–C": 2.145}, "bond_order": 0.85, "relaxed_force_constant_N_per_m": 192, "ligand's_intrinsic_charge_e": -0.3}, {"ligand": "OiPr", "count": 1, "distances_Å": {"In–O": 2.009}, "bond_order": 0.75, "relaxed_force_constant_N_per_m": 260, "ligand's_intrinsic_charge_e": -0.51}], "angles_degrees": {"C–In–C": [139], "C–In–O": [108, 113]}, "centre's_charge_e": {"intrinsic": 1.1, "Bader": 1.39}, "dipole_moment_D": 2.29, "highest_filled_level_eV": -6.96, "orbital_gap_eV": 6.15, "zero_point_energy_kJ_per_mol": 441.5, "entropy_at_298_K_J_per_mol_K": 463, "strongest_harmonic_infrared_bands_[cm⁻¹,km/mol]": [[744, 83], [1012, 87], [1167, 103], [1191, 66], [2926, 60]], "atoms_Å": "In 0.000 0.000 0.000; C -1.378 1.549 0.552; H -1.833 1.351 1.521; H -0.859 2.506 0.583; H -2.169 1.611 -0.197; C 0.320 -2.076 0.388; H 1.169 -2.411 -0.205; H -0.562 -2.659 0.123; H 0.532 -2.240 1.445; C 0.541 2.106 -2.914; C 1.507 1.947 -1.750; C 2.935 2.238 -2.174; O 1.452 0.646 -1.230; H 0.782 1.382 -3.695; H -0.488 1.929 -2.589; H 0.590 3.111 -3.341; H 1.228 2.687 -0.980; H 3.240 1.535 -2.952; H 3.612 2.119 -1.327; H 3.036 3.254 -2.562"}}], "notes_on_the_results": {"remarks": ["The dimer is bridged by 2 OiPr."]}, "run_times": ["search over shapes, conformers and spins, with the learned potential OrbMol-v2, 2 runs (20 to 40 atoms): 149 to 1,004 s each on 4 vCPUs (AMD EPYC).", "PBE0-D3(BJ) relaxations and vibrations, in the DFT code (40 atoms): 1,605 s on 16 vCPUs (AMD EPYC).", "single points in four functionals, with PBE0's charges and bond orders, in the DFT code (40 atoms): 429 s on 16 vCPUs (AMD EPYC).", "PBE0-D3(BJ) relaxations and vibrations, in the DFT code (20 atoms): 286 s on 8 vCPUs (AMD EPYC).", "single points in four functionals, with PBE0's charges and bond orders, in the DFT code (20 atoms): 138 s on 8 vCPUs (AMD EPYC).", "PBE0 single points without and with spin–orbit coupling, in the DFT code (40 atoms): 39 s on 16 vCPUs (AMD EPYC).", "CCSD(T) in a triple-zeta basis, and MP2 in a quadruple-zeta one, in the DFT code (40 atoms): 112 s on one H200.", "PBE0 single points without and with spin–orbit coupling, in the DFT code (20 atoms): 12 s on 8 vCPUs (AMD EPYC).", "CCSD(T) in a triple-zeta basis, and MP2 in a quadruple-zeta one, in the DFT code (20 atoms): 417 s on 16 vCPUs (AMD EPYC)."]}